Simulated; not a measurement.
{"guest": "Al", "face": "hexagonal MoSi₂(10-11)", "about": "Al in place of Si, from the face inwards. That bears on whether it gathers at the face of a growing film of MoSi2, or is buried in it. The face was cut from the crystal with a = 4.61, c = 6.60 Å, with Si outermost.", "method": "Plane-wave PAW DFT in VASP 6.6.1, with its usual datasets at 450 eV. rev-vdW-DF2 made the structures, from the proposals of the learned potential PET-MAD. RPBE, BEEF-vdW and r²SCAN+rVV10 are single points on those, with all lengths scaled to each one's own lattice. The face is an ideal one, in a small cell with no other defect, and energies are electronic unless they say otherwise. The slab is Mo18Si40, 10.2 Å thick with its lowest 18 atoms held, in a cell of 0.71 nm² by 23.8 Å. Its k-mesh is 3×3 for structures and 4×4 shifted for energies, which are extrapolated from a Gaussian smearing of 0.2 eV, and have a dipole correction. The slab's runs have no spin, and each state was tested for a magnet from one start in rev-vdW-DF2. Against rev-vdW-DF2's, lengths are +0.5% in RPBE, +0.0% in BEEF-vdW, -0.5% in r²SCAN+rVV10. The guest is counted from solid Al, and the atom that it replaces from solid Si, which needn't be in equilibrium with this compound.", "search": "One Si atom was replaced in each of 4 of its planes. At each site, PET-MAD relaxed 32 starts up to 1.5 Å off the site, and DFT the lowest one or two that stayed within 2.4 Å of it and left the other atoms on theirs. Any structure in which whole planes of the film had slid was set aside, even if lower, since these values are for the unfaulted film. The guest may be lower between the atoms, on top of the face, or where a neighbour has filled the site, none of which is sought here, and nor is any barrier.", "known_errors": ["Our check against measurements, mostly quoted ones, had only lone atoms in pure metals, with no halogen and only two on a lattice site. It added the interstitials' zero-point energies. For the deepest H's energy against the enthalpy of solution in the bulk, in 14 cases (H), rev-vdW-DF2 was off by a mean 0.11 eV (24% of their mean size), and by 21% in the changes between them, which met our mark. The first figure is 42% in RPBE, 52% in BEEF-vdW and 23% in r²SCAN+rVV10. For the face's state against the deepest, beside the enthalpy of segregation, in 15 cases (C, S, Si and H), rev-vdW-DF2 was off by a mean 0.29 eV (23% of their mean size), and by 56% in the changes between them, which missed our mark. The first figure is 25% in RPBE, 25% in BEEF-vdW and 30% in r²SCAN+rVV10. Those on a lattice site were off by 0.70 eV (50%) and 0.75 eV (79%), against measurements that we had marked beforehand as weak.", "In random samples, the differences between a case's states and tops moved by a mean 0.01 eV (1% of their mean size) and at most 0.10 eV, in 174 cases, with two more k-points each way in rev-vdW-DF2. Lone atoms' formation energies then moved by a mean 0.01 eV (1% of their mean size) and at most 0.14 eV, in 171 cases. The Bader charges' grid wasn't tested.", "Our DFT code, a second code with its own datasets, differed on the energies between states and tops by a mean 0.02 eV (1% of their mean size) and at most 0.14 eV, in 122 cases, and in r²SCAN+rVV10 by a mean 0.02 eV (1% of their mean size) and at most 0.15 eV, in 122 cases. It didn't repeat the formation energies.", "On lattice sites, a larger slab moved those differences in rev-vdW-DF2 by a mean 0.11 eV (13% of their mean size) and at most 0.53 eV, in 18 cases, and the formation energies by a mean 0.09 eV (5% of their mean size) and at most 0.59 eV, in 20 cases.", "Between the atoms, a larger slab moved those differences in rev-vdW-DF2 by a mean 0.08 eV (4% of their mean size) and at most 0.37 eV, in 9 cases, and the formation energies by a mean 0.05 eV (4% of their mean size) and at most 0.20 eV, in 9 cases.", "With three times the starts, on the same potential, 1 of 119 states and 1 of 15 tops were new or over 0.05 eV lower."], "sites": [{"site_under_the_outermost_atoms_Å": 0.0, "the_guest_lies": "in the site", "formation_energy_eV": {"rev-vdW-DF2": 0.13, "RPBE": 0.22, "BEEF-vdW": 0.18, "r²SCAN+rVV10": 0.19, "range": "0.09 eV, 50% of their mean size", "signs": "agree"}, "energy_over_that_at_4.5_Å_eV": {"rev-vdW-DF2": 0.06, "RPBE": 0.13, "BEEF-vdW": 0.1, "r²SCAN+rVV10": 0.14, "range": "0.08 eV, 74% of their mean size", "signs": "agree"}, "in_rev-vdW-DF2": {"move_off_the_site_Å": 0.19, "height_over_the_clean_face's_outermost_atoms_Å": 0.16, "nearest_neighbours_Å": {"Si": [2.58, 2.68, 3.13], "Mo": [2.75, 2.8, 2.83]}, "bader_charge_e": 0.87, "largest_move_of_a_film_atom_Å": 0.14, "it_and_its_neighbours_Å": "Al 0.00 0.00 0.16; Si -2.46 -0.77 0.03; Si 1.28 0.35 -2.17; Mo -0.06 2.39 -1.21; Mo 1.26 -2.09 -1.21; Mo -1.20 -0.40 -2.37; Si -2.42 1.61 -1.01"}}, {"site_under_the_outermost_atoms_Å": 0.6, "the_guest_lies": "in the site", "formation_energy_eV": {"rev-vdW-DF2": -0.07, "RPBE": -0.02, "BEEF-vdW": -0.04, "r²SCAN+rVV10": -0.06, "range": "0.05 eV, of values near zero", "signs": "too near zero to tell"}, "energy_over_that_at_4.5_Å_eV": {"rev-vdW-DF2": -0.14, "RPBE": -0.11, "BEEF-vdW": -0.12, "r²SCAN+rVV10": -0.11, "range": "0.03 eV, 25% of their mean size", "signs": "agree"}, "in_rev-vdW-DF2": {"move_off_the_site_Å": 0.15, "height_over_the_clean_face's_outermost_atoms_Å": -0.43, "nearest_neighbours_Å": {"Si": [2.58, 2.66, 2.69, 3.13], "Mo": [2.68, 2.74, 2.79]}, "bader_charge_e": 1.07, "largest_move_of_a_film_atom_Å": 0.06, "it_and_its_neighbours_Å": "Al 0.00 0.00 -0.43; Si -1.76 0.69 -2.18; Si 2.61 -0.33 0.00; Mo -1.86 -1.75 -1.22; Si 1.34 0.46 -2.72; Mo 1.38 -2.02 -1.67; Mo 0.03 2.47 -1.71; Si -3.09 0.23 0.01"}}, {"site_under_the_outermost_atoms_Å": 2.7, "the_guest_lies": "in the site", "formation_energy_eV": {"rev-vdW-DF2": 0.06, "RPBE": 0.08, "BEEF-vdW": 0.07, "r²SCAN+rVV10": 0.03, "range": "0.05 eV, of values near zero", "signs": "too near zero to tell"}, "energy_over_that_at_4.5_Å_eV": {"rev-vdW-DF2": -0.01, "RPBE": -0.01, "BEEF-vdW": -0.01, "r²SCAN+rVV10": -0.02, "range": "0.01 eV, of values near zero", "signs": "too near zero to tell"}, "in_rev-vdW-DF2": {"move_off_the_site_Å": 0.03, "height_over_the_clean_face's_outermost_atoms_Å": -2.74, "nearest_neighbours_Å": {"Si": [2.57, 2.61, 2.62, 2.66, 2.73, 3.05], "Mo": [2.58, 2.65, 2.65, 2.72, 2.8]}, "bader_charge_e": 1.64, "largest_move_of_a_film_atom_Å": 0.07, "it_and_its_neighbours_Å": "Al 0.00 0.00 -2.74; Si -1.81 -1.73 -3.35; Mo 2.50 -0.52 -2.36; Si 1.15 1.54 -0.98; Si -1.39 -0.48 -0.57; Mo -1.33 2.00 -1.63; Mo -1.79 0.65 -4.59; Si 0.01 2.35 -3.99; Mo 0.00 -2.48 -1.65; Si 1.34 -2.03 -3.98; Mo 1.37 0.39 -5.16; Si 1.21 -0.77 -0.05"}}, {"site_under_the_outermost_atoms_Å": 4.5, "the_guest_lies": "in the site", "formation_energy_eV": {"rev-vdW-DF2": 0.07, "RPBE": 0.09, "BEEF-vdW": 0.08, "r²SCAN+rVV10": 0.05, "range": "0.04 eV, of values near zero", "signs": "agree"}, "in_rev-vdW-DF2": {"move_off_the_site_Å": 0.01, "height_over_the_clean_face's_outermost_atoms_Å": -4.53, "nearest_neighbours_Å": {"Si": [2.56, 2.58, 2.62, 2.68, 2.71, 3.12], "Mo": [2.61, 2.63, 2.66, 2.69, 2.71]}, "bader_charge_e": 1.67, "largest_move_of_a_film_atom_Å": 0.06, "it_and_its_neighbours_Å": "Al 0.00 0.00 -4.53; Si -1.14 -1.54 -6.24; Si 1.06 0.33 -2.21; Mo 2.50 0.76 -4.54; Si -0.06 -2.37 -3.41; Mo -2.51 0.49 -5.16; Mo -1.42 -0.41 -2.33; Si -1.37 2.02 -3.43; Mo 1.34 -2.03 -5.69; Si 1.34 0.45 -6.85; Mo 0.01 2.45 -5.69; Si 2.39 -1.62 -3.36"}}], "run_times": ["rev-vdW-DF2 single points on a crystal at several volumes in VASP, 3 runs (1 to 9 atoms): 364 to 502 s each on 16 vCPUs (AMD EPYC, Intel Xeon).", "RPBE single points on a crystal at several volumes in VASP, 3 runs (1 to 9 atoms): 19 to 166 s each on 16 vCPUs (AMD EPYC, Intel Xeon).", "BEEF-vdW single points on a crystal at several volumes in VASP, 3 runs (1 to 9 atoms): 347 to 733 s each on 16 vCPUs (AMD EPYC).", "r²SCAN+rVV10 single points on a crystal at several volumes in VASP, 3 runs (1 to 9 atoms): 100 to 584 s each on 16 vCPUs (AMD EPYC).", "a search with the learned potential PET-MAD, 5 runs (58 atoms): 44 to 49 s each on 16 vCPUs (AMD EPYC, Intel Xeon).", "rev-vdW-DF2 relaxation of a slab in VASP, with the learned potential PET-MAD choosing the steps, 6 runs (58 atoms): 472 to 870 s each on 16 vCPUs (AMD EPYC, Intel Xeon).", "rev-vdW-DF2 single point on a slab in VASP, with Bader's charges by critic2, 5 runs (58 atoms): 399 to 456 s each on 16 vCPUs (AMD EPYC, Intel Xeon).", "RPBE, BEEF-vdW and r²SCAN+rVV10 single points on a slab in VASP, 5 runs (58 atoms): 1,697 to 2,599 s each on 16 vCPUs (AMD EPYC, Intel Xeon).", "rev-vdW-DF2 test for spin in VASP, 5 runs (58 atoms): 897 to 1,287 s each on 16 vCPUs (AMD EPYC)."]}